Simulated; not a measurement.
{"formula": "Pa3Be2Si4", "space_group": "C2/m", "property": "optical response and colour of a metal", "method": {"name": "r²SCAN", "program": "dft", "known_error": "In our tests on 21 metals, its reflectance near 633 nm missed the measured one by 4 percentage points in the median, but by 19 to 28 in copper, TiN and AuAl₂, and in an earlier test by 38 in VN."}, "notes": ["The spectrum is that of independent particles, without local fields or spin–orbit coupling. The free electrons' damping isn't calculated, but taken as 0.1 eV. The transitions between bands are smeared by 0.1 eV, and their lifetimes, which would smooth peaks and dips, are left out.", "A reflectance is a flat surface's at normal incidence, and the colour is that of its mirror reflection in daylight. They and ε are means over polarisations. The film is free-standing and has that mean ε, and the sunlight is AM1.5G. The sphere is far smaller than the wavelength, and a value for a range is a mean over photon energy. The dip is the lowest clear local minimum from 390 to 750 nm, and its place is only rough.", "Correlation, which makes the electrons of a narrow f band heavier, is left out, so the real plasma energies are probably lower. r²SCAN misplaces the f levels of Pa, so the transitions from or to them are unreliable.", "The lowest plasmon is taken as the first energy at which ε₁ rises through zero with an ε₂ under 2, or under 5 if that zero is sharp. The strongest peak of energy loss can lie far higher. Over 8 eV ε₁ often grazes zero, so the plasmon can be many eV wide, and another zero could have counted. Its energy hasn't been tested against measurement.", "The remaining notes are on the crystal's structure and ground state.", "Few compounds of Pa have been made, so a missing competing phase is likelier than usual.", "DFT can miss strong correlation in the 5f bands of protactinium, so the real states at the Fermi level may be quite different."], "values": {"unscreened_plasma_energy_of_free_electrons_eV": 3.17, "least_unscreened_plasma_energy_over_polarisations_eV": 2.83, "polarisation_of_plasmon_and_onset": "in the direction in which the crystal conducts best", "lowest_plasmon_eV": 16.69, "interband_onset_eV": null, "reflectance_percent": {"450 nm": 52, "550 nm": 43, "633 nm": 43, "650 nm": 44}, "permittivity_at_633_nm": {"ε1": 3.8, "ε2": 13}, "dip_in_reflectance": {"wavelength_nm": 610, "reflectance_percent": 42}, "interband_ε2": {"0.5 eV": 95, "0.75 eV": 66, "1 eV": 31, "1.25 eV": 21, "1.5 eV": 16, "2 eV": 13, "3 eV": 18, "5 eV": 10}, "colour_CIELAB": {"L*": 72, "a*": 2, "b*": -7, "C*": 8}, "sunlight_absorbed_by_an_opaque_piece_percent": 45, "daylight_through_a_10_nm_film_percent": 30, "width_of_hyperbolic_range_eV": 0.0, "absorption_of_a_small_sphere_in_water_um2_per_um3": {"400 to 700 nm": 12, "700 to 1350 nm": 6.7}, "mean_interband_ε2_from_800_to_2500_nm": 42}, "structure": {"cell": {"a": 10.573, "b": 3.854, "c": 7.825, "beta": 97.44}, "sites": [["Pa", "2a", 0, 0, 0], ["Pa", "4i", 0.3344, 0, 0.3342], ["Be", "4i", 0.3897, 0, 0.7174], ["Si", "4i", 0.0596, 0, 0.3837], ["Si", "4i", 0.2829, 0, 0.9345]], "relaxed_in": "r²SCAN", "starting_structure": "a calculated one from the Alexandria database"}, "ground_state": {"method": "r²SCAN", "program": "dft", "energy_above_hull_meV_per_atom": 0, "magnetic_order": "none"}, "notes_on_the_results": {"notes": ["The free electrons' plasma energy is 3.17 eV (3.3 along b, 3.3 at 20° from c and 2.8 at 27° from a). The plasmon is given for light polarised in the direction in which the crystal conducts best. That polarisation's ε₁ first rises through zero at 1.77 eV, but with an ε₂ of 15 that is too damped to count as a plasmon. The lowest zero that is sharp, or has little loss, is the plasmon at 16.69 eV.", "Up to 8 eV, the mean ε₂ of the transitions between bands has a local peak of 19 at 2.8 eV. For light polarised in the direction in which the crystal conducts best, the ε₂ of the transitions between bands is already over 1 at 0.3 eV, the lowest energy that is looked at, so no onset is given. A clear window, in which it stays under 1 just above the plasmon, is looked for only where the plasmon lies under 5 eV.", "At 633 nm, by axis, ε is 2.3 + 16i at 34° from c, 2.9 + 15i along b and 6.2 + 9.0i at 41° from a. Depending on the polarisation, the reflectance runs from 34 to 48%, a contrast of 14 points.", "Between 0.5 and 5 eV, a small sphere of it in water absorbs with its most prominent peak at 1.88 eV, where its cross-section for each volume is 12 μm² per μm³ and ε is 1.5 + 15i for the polarisation that absorbs most. By 5 eV that cross-section has risen further, to 47. The sphere's plasmon needs ε₁ near −3.5 and a small ε₂.", "From 2.70 eV to 5.02 eV, ε₁ is negative for one polarisation and positive for another, and that is the widest of several such stretches. But to count as hyperbolic it has to be larger in size than ε₂ in both, and no such range is 0.05 eV wide. Within that stretch it comes nearest at 3.20 eV, where ε is −4.1 + 15i at 30° from c and 8.1 + 16i at 37° from a."]}, "run_times": {"this_property": ["r²SCAN single point with independent-particle optics (9 atoms, 384 k-points, 114 bands, k·p interpolation between the k-points): 1.8 min on 4 vCPUs (Intel Xeon)."]}}